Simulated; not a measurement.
{"formula": "ScNiGa3", "space_group": "Pnma", "property": "electric field gradients and quadrupole couplings", "method": {"name": "r²SCAN", "program": "our DFT code", "known_error": "In our tests on 74 crystals, 83 quadrupole couplings of various elements lay typically 10% from the measured ones, and within 25% four times in five, though small ones can be far off."}, "notes": ["The gradients are for atoms at rest. Vzz is the tensor's principal value of largest size. A coupling is the size of eQVzz/h, for the isotope's tabulated quadrupole moment Q (Stone, IAEA, INDC(NDS)-0833, 2021). A site's number counts its element's sites in the structure's order.", "The gradient at Ni is less sure than the known error says. In our repeats of gradients over 0.3 × 10²¹ V/m² that passed our other checks, our DFT code's and VASP's sizes differed by over a quarter at 17 of 48 sites of Ni and 12 of 44 of Ir, against 4% of all others."], "caution": "Some of these results are doubtful; see the notes after them.", "values": {"sites": {"Sc": {"Vzz_1e21_V_per_m2": 1.73, "asymmetry": 0.39, "isotope": "45Sc", "quadrupole_coupling_size_MHz": 9.21, "highest_NQR_line_MHz": 1.94}, "Ni": {"Vzz_1e21_V_per_m2": 1.15, "asymmetry": 0.57, "isotope": "61Ni", "quadrupole_coupling_size_MHz": 4.5, "highest_NQR_line_MHz": 2.37}, "Ga1": {"Vzz_1e21_V_per_m2": 5.51, "asymmetry": 0.51, "Vzz_axis": "at 48° to its shortest bond (to Ni)", "isotope": "69Ga", "quadrupole_coupling_size_MHz": 22.8, "highest_NQR_line_MHz": 11.9}, "Ga2": {"Vzz_1e21_V_per_m2": 8.19, "asymmetry": 0.1, "Vzz_axis": "at 88° to its shortest bond (to Ni)", "isotope": "69Ga", "quadrupole_coupling_size_MHz": 33.9, "highest_NQR_line_MHz": 17.0}, "Ga3": {"Vzz_1e21_V_per_m2": -10.7, "asymmetry": 0.6, "Vzz_axis": "at 22° to its shortest bond (to Ni)", "isotope": "69Ga", "quadrupole_coupling_size_MHz": 44.2, "highest_NQR_line_MHz": 23.4}}}, "structure": {"cell": {"a": 7.901, "b": 3.937, "c": 10.191}, "sites": [["Sc", "4c", 0.1973, 0.25, 0.016], ["Ni", "4c", 0.1057, 0.25, 0.3538], ["Ga", "4c", 0.0597, 0.25, 0.5862], ["Ga", "4c", 0.3546, 0.25, 0.715], ["Ga", "4c", 0.3963, 0.25, 0.311]], "relaxed_in": "r²SCAN", "starting_structure": "a calculated one from the Alexandria database"}, "ground_state": {"method": "r²SCAN", "program": "our DFT code", "energy_above_hull_meV_per_atom": 33, "magnetic_order": "none"}, "notes_on_the_results": {"notes": ["By Löwdin's projections, Ga1's p orbital along the axis of Vzz holds 0.72 electrons, and the two across it 0.84 each on average; Ga2's p orbital along the axis of Vzz holds 0.67 electrons, and the two across it 0.83 each on average; Ga3's p orbital along the axis of Vzz holds 0.89 electrons, and the two across it 0.71 each on average. These counts move charge from anions to cations, so they compare only between sites with like neighbours, and to about 0.03 electron. In our tests an imbalance of under 0.2 electron followed the gradient poorly.", "At Sc and Ni, a coarser mesh of k-points may change the gradient by up to a quarter, or by 0.04 × 10²¹ V/m² where it is small."]}, "run_times": {"this_property": ["Our DFT code, r²SCAN single point with electric field gradients, 2 runs (20 atoms): 24 s (280 k-points) and 30 s (576 k-points) on 16 vCPUs (AMD EPYC).", "Our DFT code, r²SCAN single point (20 atoms, 280 k-points): 25 s on 16 vCPUs (AMD EPYC).", "Together these used 21 vCPU-minutes."]}}